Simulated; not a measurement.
{"formula": "Ag3As", "space_group": "I4/mmm", "property": "plasma frequency and Fermi velocity", "method": {"name": "r²SCAN", "program": "The DFT code and BoltzTraP2 26.3.1", "known_error": "In our tests on 28 metals, its plasma frequencies missed the measured ones by 13% in the median and were mostly too high, most of all in the magnets Fe and FeSn, at 1.7 and 2.6 times the measured."}, "notes": ["BoltzTraP2 interpolated the bands from 657 irreducible k-points. The sums over the Fermi surface are at 300 K, without spin–orbit coupling. The plasma frequency is Drude's, unscreened. All electrons are taken to have one mean free path λ, which isn't calculated. Correlations that make electrons heavier are left out."], "structure": {"cell": {"a": 4.138, "c": 8.323}, "sites": [["Ag", "2a", 0, 0, 0], ["Ag", "4d", 0, 0.5, 0.25], ["As", "2b", 0, 0, 0.5]], "relaxed_in": "r²SCAN", "starting_structure": "a calculated one from the Alexandria database"}, "values": {"plasma_frequency_eV": 4.74, "rms_fermi_velocity_1e5_m_per_s": 7.71, "resistivity_times_mean_free_path_1e-16_ohm_m2": 17.6, "lowest_plasma_frequency_eV": 4.71, "highest_plasma_frequency_eV": 4.75, "resistivity_times_mean_free_path_along_best_axis_1e-16_ohm_m2": 17.2, "resistivity_times_mean_free_path_along_worst_axis_1e-16_ohm_m2": 18.3}, "ground_state": {"method": "r²SCAN", "program": "dft", "energy_above_hull_meV_per_atom": 102, "magnetic_order": "none"}, "notes_on_the_results": {"notes": ["The plasma frequency is 4.75 eV in the ab plane and 4.71 along c, with a root mean square of 4.74. On their own k-mesh, these sums have 0.26 states per eV and atom at the Fermi level.", "The resistivity times λ is 17.2 × 10⁻¹⁶ Ω m² in the ab plane and 18.3 along c, with a harmonic mean of 17.6.", "The remaining notes are on the crystal's structure and ground state.", "Another structure of this formula, one built by analogy with a form of Ag₃Sb, in space group Pmmn, lies 16 meV per atom below the crystal."]}, "run_times": {"this_property": ["r²SCAN single point with band energies, 5 runs (4 atoms, 600 k-points): from 6 s (bands at 105 k-points) to 24 s (bands at 320 k-points) on 4 vCPUs (Intel Xeon), summing to 74 s.", "BoltzTraP2, band interpolation and Boltzmann transport, 3 runs (4 atoms, 2 bands): from 5 s (105 irreducible k-points) to 11 s (657 irreducible k-points) on 4 vCPUs (AMD EPYC), summing to 23 s.", "Together these used 6.5 vCPU-minutes."]}}